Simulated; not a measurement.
{"formula": "Bi2Cu2O2SeS", "space_group": "P4mm", "property": "pair of antisites", "of": {"defect": "Bi and Cu on each other's sites", "charge": 0}, "method": {"name": "r²SCAN supercell, relaxed in a fixed cell", "program": "dft", "known_error": "It wasn't checked against measurement; in our tests larger cells changed it by up to 0.52 eV, and may change it by more where the two atoms aren't neighbours or leave their sites."}, "notes": ["Two nearby atoms of unlike elements, from among Bi and Cu, were exchanged in a supercell of 64 atoms that repeats every 11.0 Å, and all atoms were relaxed in the fixed cell.", "Only the neutral defect was calculated, though in a crystal with a gap a charged one may cost less.", "An element's sites are numbered in the order in which the structure lists them.", "The values leave out spin–orbit coupling.", "The remaining notes are on the crystal's structure and ground state.", "The ground state's two gaps alone don't show whether spin–orbit coupling has inverted the bands.", "r²SCAN puts Cu's and Ag's filled d levels too high, so such a compound's gap is typically 0.6 to 1.1 eV too narrow, and can close.", "With spin–orbit coupling a gap in r²SCAN is usually too narrow, unless the bands are inverted, so it needn't be nearer the real one than the gap without."], "values": {"energy_to_exchange_two_nearby_atoms_eV": 2.92}, "structure": {"cell": {"a": 3.891, "c": 8.831}, "sites": [["Bi", "1a", 0, 0, 0], ["Bi", "1b", 0.5, 0.5, 0.2859], ["Cu", "2c", 0.5, 0, 0.6604], ["O", "2c", 0.5, 0, 0.1394], ["Se", "1a", 0, 0, 0.4735], ["S", "1b", 0.5, 0.5, 0.8097]], "relaxed_in": "r²SCAN", "starting_structure": "a calculated one from the Open Quantum Materials Database"}, "ground_state": {"method": "r²SCAN", "program": "dft", "energy_above_hull_meV_per_atom": 0, "magnetic_order": "none"}, "notes_on_the_results": {"notes": ["The cheapest pair that stays exchanged is Bi1–Cu (5.28 Å), whose exchange takes 2.92 eV.", "The mean distance to the atoms that were nearest to each site goes from 2.30 to 2.20 Å with Cu on Bi1's site (4 O) and from 2.45 to 2.72 Å with Bi on Cu's site (2 Se and 2 S). The distances that shorten by 0.4 Å or more, to under 3.6 Å, are 1 Cu–Cu from 3.89 to 2.54 Å, 1 Cu–Cu from 3.58 to 2.56 Å, 1 Cu–Cu from 3.58 to 2.74 Å and 2 Cu–O from 4.23 to 3.39 Å. In all, 2 Cu move by 1.0 to 1.3 Å.", "The crystal's gap in r²SCAN is 0.69 eV, and the swap leaves no level deep in it, and no free electrons or holes.", "A learned potential (PET-OMat) gave DFT its first guesses, and found no other low minimum by pushing the atoms around this pair, leaving aside any in which it goes back. Also relaxed: Bi2–Cu (3.84 Å), 0.30 eV higher. Bi1–Cu (3.58 Å) doesn't count, since on relaxing one of the two atoms goes back to its own site. But the exchange of Bi1–Cu (3.58 Å) then leaves another defect, with an atom of Cu 4.3 Å from the nearest Cu site. That takes only about 2.2 eV, on the relaxation's k-points and with no further check, so the crystal may disorder more easily than its swap suggests."]}, "run_times": {"this_property": ["The learned potential PET-OMat, relaxations of a supercell with an antisite pair, 2 runs (64 atoms): 43 s (2 defect positions) and 64 s (1 defect position) on 16 vCPUs.", "r²SCAN relaxation in a fixed cell, 5 runs (64 atoms, 2×2×2 k-mesh): from 33 s (6 steps) to 1.9 min (12 steps) on 16 vCPUs (AMD EPYC), summing to 6.0 min.", "r²SCAN single point, 8 runs (64 atoms): from 49 s (2×2×2 k-mesh, spin-polarised) to 3.3 min (75 k-points) on 16 vCPUs, summing to 12 min.", "r²SCAN single point (8 atoms, 600 k-points): 18 s on 4 vCPUs (Intel Xeon).", "r²SCAN single point (8 atoms, 64 k-points): 8 s on 4 vCPUs (AMD EPYC).", "Together these used 5.3 vCPU-hours.", "Its runs, timed or not, include those on the perfect crystal."]}}